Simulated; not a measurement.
{"formula": "YOF", "space_group": "R-3m", "property": "refractive index and optical absorption", "method": {"name": "r²SCAN by independent particles, moved to HSE06's gap, without excitons, local fields, phonons or spin–orbit coupling", "program": "dft", "known_error": "In our tests on 54 crystals with direct gaps over 1.2 eV, it missed the refractive index measured below the gap by 3% on average, while Abbe numbers were about a quarter too high, and absorption near the edge was often only half the measured."}, "notes": ["The onsets share the error of HSE06's gap. In our tests on 19 crystals other than halides to which it gave over 6 eV, HSE06 missed the measured gap, mostly an edge of absorption, by 0.65 eV on average, and was usually too narrow.", "Coordinates of k are in the reciprocal axes of the conventional cell.", "The remaining notes are on the crystal's structure and ground state.", "The gap in r²SCAN is typically 20 to 30% too narrow, by our tests."], "values": {"refractive_index_at_long_wavelengths": 1.77, "electronic_permittivity": 3.13, "refractive_index_at_589_nm": 1.79, "refractive_index_at_589_nm_by_polarisation": {"across c": 1.8, "along c": 1.77}, "birefringence_at_long_wavelengths": 0.026, "birefringence_at_589_nm": 0.027, "abbe_number": 60, "onset_of_direct_absorption_at_1_per_μm_eV": 6.66, "onset_above_band_gap_eV": 0.02, "onset_of_direct_absorption_at_10_per_μm_eV": 7.64, "direct_absorption_at_589_nm_per_μm": 0, "efficiency_of_an_ideal_solar_cell_0.5_μm_thick_by_direct_absorption_percent": 0.0}, "measured": ["Measured on YOF (orthorhombic): refractive index 1.76 (at 589 nm)."], "structure": {"cell": {"a": 3.797, "c": 18.904}, "sites": [["Y", "6c", 0, 0, 0.2415], ["O", "6c", 0, 0, 0.1213], ["F", "6c", 0, 0, 0.3695]], "relaxed_in": "r²SCAN", "starting_structure": "a measured one from the Crystallography Open Database"}, "ground_state": {"method": "r²SCAN", "program": "dft", "energy_above_hull_meV_per_atom": 0, "magnetic_order": "none"}, "notes_on_the_results": {"notes": ["Every transition is moved up by 1.15 eV, which makes the least direct gap 6.64 eV, as in HSE06. That is also its band gap.", "The transition across r²SCAN's least direct gap, at a point near k = (0.33, 0.33, 0), is weak: its Kane energy 2|p|²/m is 0.14 eV, as a mean over polarisations (0.00 across c and 0.41 along c). The first transition at that point whose mean Kane energy is 1 eV or more lies 1.39 eV higher.", "Some polarisation reaches 1 per μm at 6.64 eV, and at 7.27 eV all of them do, a spread of 0.63 eV. By axis, it is first reached at 7.27 eV across c and 6.64 eV along c.", "Up to 14 eV, the mean ε₂, smoothed, has peaks of 5.2 at 9.0 eV, 6.3 at 11.3 eV and 5.6 at 12.5 eV."]}, "run_times": {"this_property": ["HSE06 single point with band energies (6 atoms, 64 k-points, bands at 2 k-points): 7 s on 16 vCPUs (AMD EPYC).", "r²SCAN single point with independent-particle optics, 2 runs (6 atoms, 242 k-points): 14 s (1 k-point for the optics, 22 empty bands) and 11 min (28 empty bands) on 4 vCPUs (Intel Xeon).", "Together these used 48 vCPU-minutes."]}}